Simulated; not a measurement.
{"formula": "CsCdAuS2", "space_group": "Cmme", "property": "relaxed structure and ground state", "method": {"name": "r²SCAN+D3", "program": "dft", "in_general": "The crystal is relaxed with density functional theory in a plane-wave PAW code, using r²SCAN+D3, with spin. That is r²SCAN, a meta-GGA functional, with the D3(BJ) correction for dispersion forces. DFT starts from a learned potential's guess (PET-MAD or PET-OMat) where that lies near the starting structure, and from the starting structure too where the guess goes far. A few collinear magnetic orders are tried wherever a moment survives, and the relaxation keeps the starting symmetry unless such an order lowers it. All this is at 0 K, for perfectly ordered crystals, without zero-point energy, spin–orbit coupling or a Hubbard U. D3 adds an attraction between pairs of atoms, whose strength goes by their elements and their numbers of neighbours. It is used with Becke–Johnson damping and without its three-body term. D4 has one, but its pair terms differ too, since they depend on charges and have other fitted numbers. In the binding between layers, chains or molecules, that difference outweighed the triples in about half of 38 crystals that we compared. For some elements the pairs' strength can change abruptly with the number of neighbours, which put steps of up to 75 meV per atom in the energies of their measured crystals as we scaled the cells. Such steps turned up with Cr, Mn, Fe, Co, Ni, Ge, Mo, Tc, Ru, Pd, In, Sn, W, Re, Tl and Pb, though seldom with some of them."}, "values": {"volume_Å3_per_atom": 27.79, "density_g_per_cm3": 6.05, "formation_energy_eV_per_atom": -0.877, "band_gap_eV": 2.6, "least_direct_gap_eV": 2.81, "magnetic_order": "none"}, "structure": {"cell": {"a": 6.558, "b": 13.987, "c": 6.06}, "sites": [["Cs", "4g", 0, 0.25, 0.2716], ["Cd", "4a", 0.25, 0, 0], ["Au", "4d", 0, 0, 0.5], ["S", "8m", 0, 0.1096, 0.7875]], "relaxed_in": "r²SCAN+D3", "starting_structure": "a measured one from the Crystallography Open Database", "before_relaxation": {"space_group": "Cmme", "cell": {"a": 6.583, "b": 14.055, "c": 6.037}, "sites": [["Cs", "4g", 0, 0.25, 0.2719], ["Cd", "4a", 0.25, 0, 0], ["Au", "4d", 0, 0, 0.5], ["S", "8m", 0, 0.1087, 0.7881]]}}, "measured": ["Measured at an unlisted temperature: a = 6.583 Å, b = 14.055 Å and c = 6.037 Å (Chemistry - A European Journal, 1998; COD 1510375). The relaxed volume is 0.5% smaller. In the measured cell, the relaxed fractional coordinates put every atom within 0.02 Å of its measured place."], "notes_on_the_results": {"notes": ["Relaxed CsCdAuS₂: space group Cmme, 10 atoms in the primitive cell, 27.79 Å³ per atom, 6.05 g/cm³", "Neighbours: Cs has 8 S (2 at 3.53, 2 at 3.69 and 4 at 3.84 Å) and 2 Au at 3.76 Å [CsS₈ cube]. Cd has 4 S at 2.59 Å [CdS₄ tetrahedron, angles 101 to 120°]. Au has 2 S at 2.32 Å (180° apart). S has 1 Au at 2.32 Å, 2 Cd at 2.59 Å and 4 Cs (1 at 3.53, 1 at 3.69 and 2 at 3.84 Å). The shortest Cd–Cd distance is 3.28 Å, Au–Au 3.28 Å and Cd–Au 3.44 Å.", "Formation energy: −0.877 eV per atom, from bcc Cs (space group Im-3m), hcp Cd (space group P6_3/mmc), fcc Au (space group Fm-3m) and orthorhombic S₈ (space group Fddd).", "Magnetism: no moments survive from a start with parallel spins.", "Band gap (r²SCAN+D3): 2.60 eV, indirect, from the zone-boundary point k = (0, 0, 0.5) to a point near k = (0, 0, 0.11). The least direct gap is 2.81 eV, at a point near k = (0, 0, 0.13). Here k is in the reciprocal axes of the conventional cell."]}, "run_times": {"this_calculation": ["r²SCAN+D3 single point, 2 runs (10 atoms): 20 s (36 k-points, spin-polarised) and 43 s (144 k-points) on 4 vCPUs (Intel Xeon).", "r²SCAN+D3 relaxation (10 atoms, 36 k-points, 5 steps): 42 s on 4 vCPUs (Intel Xeon).", "r²SCAN+D3 single point with band energies, 3 runs (10 atoms, 36 k-points): from 15 s (bands at 20 k-points) to 36 s (bands at 34 k-points) on 4 vCPUs (Intel Xeon), summing to 75 s.", "s-dftd3, D3 dispersion energies at several volumes (10 atoms): 1 s on 4 vCPUs (Intel Xeon).", "Together these used 12 vCPU-minutes."]}}